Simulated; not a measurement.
{"material": "amorphous Zn₅₄Ge₂₀Sn₁₈In₈ oxide", "family": "amorphous oxide semiconductors", "design": {"base": "Zn", "second": "In", "second_percent": 8, "third": "Sn", "third_percent": 18, "fourth": "Ge", "fourth_percent": 20}, "nominal_atomic_percent": {"Ge": 8.26, "In": 3.31, "O": 58.68, "Sn": 7.44, "Zn": 22.31}, "method": "One cell of this glass, which learned potentials quenched from the melt and DFT then relaxed. One cell's values scatter about the glass's. Springs kept the hot anions from pairing. So fast a quench leaves more disorder than a real glass has, and the composition may really crystallise or unmix. VASP then calculated the cells in r²SCAN+rVV10 at one k-point, without spin. A cell counts as relaxed if no force is over 0.15 eV/Å. A learned potential proposes how the ions follow a strain or a field, and directions in which it slides are pinned. That can leave one cell's modulus a fifth too high. The moduli are Voigt's averages, an upper bound. Neighbours are counted within 1.32 times the cation's usual distance to its three nearest anions, and their means are over the cations. The mean bond length averages each kind of bond's median. The formation energy is from the elements' crystals and molecules, whose runs had their own cutoff and k-meshes, with no correction. The electrons' responses are plain r²SCAN's. ε∞ is from our DFT code, by perturbation theory on a 3×3×3 mesh, with the cells as VASP had relaxed them. The ions' part of κ is VASP's, with Born charges from a finite field at one k-point. The spectrum is VASP's, of independent electrons on a 3×3×3 mesh, with the empty bands raised by HSE06's shift. Tauc's line is fitted where α is 30,000 to 200,000 per cm, and no gap is given where it ends well below the cells' lowest transitions. The index is at 633 nm, from our DFT code's ε∞, with that spectrum's dispersion.", "check_against_measurements": {"summary": "Against measurements on dense films and bulk glasses of oxides and oxynitrides, this method's mean error, and its root-mean-square error in a change, were: density 1% low and 5% (45 cases); Young's modulus 18% low and 21% (29 cases); index 1% high and 3% (34 cases); dielectric constant κ 3% low and 37% (76 cases); Tauc gap 13% low and 23% (31 cases, and 1 with no value). Over amorphous materials of all sorts, they were 1% high and 2% for 50 bond lengths, and 1% high and 13% for 53 coordination numbers. No formation energy or thermal conductivity was compared. Those cases had ε∞ from VASP's finite field at one k-point, so the index and κ with our DFT code's ε∞ haven't been compared with measurements.", "properties": {"density": {"bar": "met", "least_change_taken_as_resolved": "12%"}, "Young's modulus": {"bar": "missed, with an error in a change of 21% (23% among films), against a bar of 11% and 64% for predicting no change", "least_change_taken_as_resolved": "26%"}, "refractive index": {"bar": "missed, with an error in a change of 4.1% among films, against a bar of 3.5% and 19% for predicting no change", "least_change_taken_as_resolved": "7%"}, "dielectric constant κ": {"bar": "missed, with an error in a change of 37% (45% among films), against a bar of 15% and 90% for predicting no change", "least_change_taken_as_resolved": "57%"}, "mean bond length": {"bar": "missed, with an error in a change of 2.7% among films, against a bar of 2% and 22% for predicting no change", "least_change_taken_as_resolved": "4%"}, "mean coordination number": {"bar": "missed, with an error in a change of 13% (15% among films), against a bar of 10% and 69% for predicting no change", "least_change_taken_as_resolved": "17%"}}}, "atoms_in_the_cell": {"Ge": 8, "In": 4, "O": 58, "Sn": 7, "Zn": 22}, "density_g_per_cm3": 5.686, "youngs_modulus_gpa": 97.303, "mean_coordination": 4.732, "mean_bond_length_angstrom": 1.997, "formation_energy_ev_per_atom": -1.681, "static_dielectric_constant": 11.817, "refractive_index": 2.034, "bulk_modulus_gpa": 85.36, "shear_modulus_gpa": 37.138, "electronic_dielectric_constant": 3.953, "hse06_gap_between_levels_at_gamma_ev": 2.559, "failures": [], "structure_from_the_learned_potential": {"cubic_cell_side_angstrom": 10.776, "positions_angstrom": {"Ge": [[6.048, 2.548, 2.835], [5.675, 7.867, 7.601], [7.366, 2.035, 7.459], [6.736, 10.186, 5.839], [3.242, 3.906, 7.732], [5.815, 7.098, 10.697], [9.298, 5.965, 6.777], [8.253, 6.204, 3.275]], "In": [[6.071, 5.017, 6.167], [3.25, 7.342, 2.035], [10.574, 3.823, 8.943], [3.866, 9.651, 9.999]], "O": [[3.799, 3.533, 9.366], [4.033, 5.189, 6.826], [10.466, 10.076, 10.552], [1.312, 6.362, 5.467], [1.947, 0.684, 0.903], [7.808, 2.676, 3.093], [4.353, 8.844, 8.088], [5.854, 6.724, 8.928], [3.896, 6.123, 3.754], [2.091, 3.465, 4.499], [1.514, 3.878, 7.538], [3.085, 3.16, 1.511], [4.742, 8.7, 2.928], [10.317, 5.725, 8.232], [2.866, 0.155, 8.612], [9.579, 7.307, 3.606], [0.095, 10.58, 2.852], [4.671, 0.721, 10.633], [0.333, 1.929, 9.715], [8.362, 9.447, 1.861], [8.171, 1.666, 0.292], [6.867, 7.096, 2.752], [2.021, 0.646, 5.877], [5.598, 0.894, 2.437], [5.549, 8.788, 0.234], [7.914, 10.191, 9.768], [4.546, 6.127, 0.645], [4.881, 3.037, 4.075], [6.971, 3.152, 6.195], [10.605, 9.675, 5.274], [3.938, 2.466, 6.918], [7.314, 9.574, 4.342], [5.057, 10.696, 5.678], [6.977, 9.012, 7.192], [7.515, 6.88, 0.252], [6.13, 3.539, 1.325], [6.2, 1.597, 8.633], [8.864, 4.37, 10.246], [10.077, 10.626, 7.929], [10.355, 2.711, 1.719], [1.265, 8.377, 8.225], [9.499, 7.628, 6.371], [0.949, 4.443, 10.649], [2.55, 8.64, 0.439], [7.683, 5.652, 7.435], [7.476, 5.223, 4.534], [9.097, 5.132, 2.139], [2.64, 8.76, 5.549], [9.034, 7.771, 9.138], [1.627, 5.864, 2.308], [9.824, 4.694, 5.711], [10.615, 7.617, 0.571], [1.636, 8.574, 2.937], [9.933, 2.042, 4.96], [3.073, 0.594, 3.518], [8.929, 2.339, 8.219], [7.839, 0.625, 6.446], [5.411, 7.123, 6.015]], "Sn": [[9.385, 0.847, 9.646], [1.589, 10.084, 4.36], [8.805, 8.651, 0.125], [8.403, 3.451, 1.182], [1.275, 2.608, 0.644], [0.975, 9.625, 1.243], [3.3, 2.014, 5.054]], "Zn": [[0.945, 4.414, 5.713], [3.347, 10.053, 6.85], [0.718, 8.043, 6.404], [8.536, 3.41, 4.899], [4.229, 1.612, 8.855], [8.16, 5.933, 9.367], [10.163, 1.561, 3.196], [0.069, 5.694, 1.112], [2.881, 4.516, 3.093], [9.231, 9.261, 3.756], [0.221, 7.305, 9.34], [4.424, 4.149, 0.366], [6.544, 9.026, 2.189], [6.565, 0.688, 10.5], [10.1, 0.649, 6.171], [1.087, 10.252, 8.593], [4.783, 10.392, 3.749], [0.668, 6.84, 3.706], [3.756, 1.172, 1.569], [5.493, 7.208, 4.029], [8.941, 9.011, 7.679], [3.209, 6.748, 5.552]]}}, "structure_relaxed_by_dft": {"cubic_cell_side_angstrom": 10.736, "positions_angstrom": {"Ge": [[6.045, 2.524, 2.847], [5.656, 7.798, 7.59], [7.344, 2.029, 7.417], [6.698, 10.138, 5.836], [3.218, 3.906, 7.716], [5.812, 7.059, 10.698], [9.235, 5.959, 6.722], [8.201, 6.192, 3.224]], "In": [[6.007, 4.974, 6.073], [3.236, 7.308, 2.047], [10.527, 3.806, 8.889], [3.861, 9.611, 9.973]], "O": [[3.763, 3.519, 9.353], [4.004, 5.196, 6.814], [10.448, 10.034, 10.487], [1.299, 6.347, 5.456], [1.947, 0.667, 0.899], [7.814, 2.633, 3.086], [4.327, 8.77, 8.082], [5.842, 6.664, 8.929], [3.913, 6.092, 3.759], [2.078, 3.445, 4.472], [1.491, 3.841, 7.496], [3.089, 3.136, 1.512], [4.699, 8.685, 2.903], [10.267, 5.704, 8.171], [2.861, 0.157, 8.589], [9.531, 7.287, 3.568], [0.086, 10.548, 2.836], [4.662, 0.717, 10.615], [0.352, 1.915, 9.669], [8.339, 9.448, 1.848], [8.156, 1.646, 0.298], [6.824, 7.1, 2.688], [1.968, 0.661, 5.87], [5.593, 0.861, 2.462], [5.554, 8.76, 0.237], [7.884, 10.147, 9.725], [4.527, 6.095, 0.669], [4.872, 3.036, 4.08], [6.943, 3.132, 6.141], [10.553, 9.64, 5.255], [3.943, 2.475, 6.897], [7.252, 9.51, 4.329], [5.019, 10.673, 5.696], [6.942, 8.971, 7.191], [7.521, 6.83, 0.256], [6.126, 3.518, 1.333], [6.186, 1.606, 8.61], [8.806, 4.329, 10.17], [10.048, 10.59, 7.9], [10.333, 2.716, 1.702], [1.279, 8.341, 8.196], [9.436, 7.626, 6.324], [0.947, 4.434, 10.588], [2.55, 8.593, 0.441], [7.613, 5.637, 7.364], [7.405, 5.197, 4.463], [9.07, 5.11, 2.112], [2.642, 8.742, 5.518], [9.008, 7.74, 9.097], [1.638, 5.834, 2.309], [9.768, 4.706, 5.636], [10.584, 7.6, 0.583], [1.624, 8.536, 2.938], [9.933, 2.059, 4.956], [3.048, 0.61, 3.515], [8.915, 2.336, 8.168], [7.823, 0.612, 6.411], [5.393, 7.101, 5.981]], "Sn": [[9.356, 0.844, 9.603], [1.57, 10.054, 4.343], [8.768, 8.612, 0.125], [8.378, 3.436, 1.164], [1.288, 2.598, 0.629], [0.969, 9.574, 1.239], [3.279, 2.005, 5.057]], "Zn": [[0.924, 4.395, 5.67], [3.318, 9.999, 6.855], [0.702, 8.022, 6.385], [8.511, 3.4, 4.864], [4.217, 1.602, 8.829], [8.111, 5.903, 9.299], [10.11, 1.569, 3.182], [0.088, 5.672, 1.114], [2.912, 4.493, 3.092], [9.186, 9.236, 3.748], [0.229, 7.263, 9.302], [4.425, 4.128, 0.373], [6.506, 9.067, 2.175], [6.546, 0.683, 10.464], [10.128, 0.672, 6.164], [1.078, 10.207, 8.629], [4.734, 10.341, 3.777], [0.653, 6.81, 3.697], [3.748, 1.157, 1.581], [5.496, 7.223, 4.014], [8.908, 8.993, 7.651], [3.197, 6.735, 5.535]]}}, "run_times": ["r²SCAN response to a field in our DFT code, 4 runs (99 to 102 atoms): 27 to 30 s each on one H100."]}